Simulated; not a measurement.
{"formula": "Fr3NbF8", "space_group": "I-42m", "property": "electric field gradients and quadrupole couplings", "method": {"name": "r²SCAN", "program": "dft", "known_error": "In our tests on 74 crystals, 83 quadrupole couplings of various elements lay typically 10% from the measured ones, and within 25% four times in five, though small ones can be far off."}, "notes": ["The gradients are for atoms at rest. Vzz is the tensor's principal value of largest size. A coupling is the size of eQVzz/h, for the isotope's tabulated quadrupole moment Q (Stone, IAEA, INDC(NDS)-0833, 2021). A site's number counts its element's sites in the structure's order.", "We haven't compared a gradient at Fr1 and Fr2 with measurement, so the known error doesn't cover it.", "The values leave out spin–orbit coupling.", "The remaining notes are on the crystal's structure and ground state.", "Nearly all the compounds of Fr from which the hull is built are copies of like elements' compounds, so a missing competing phase is likelier than usual.", "The gap of a halide in r²SCAN is typically 25 to 35% too narrow, by our tests."], "caution": "Some of these results are doubtful; see the notes after them.", "structure": {"cell": {"a": 7.283, "c": 9.216}, "sites": [["Fr", "2a", 0, 0, 0], ["Fr", "4d", 0, 0.5, 0.25], ["Nb", "2b", 0, 0, 0.5], ["F", "8i", 0.1157, 0.1157, 0.3206], ["F", "8i", 0.1863, 0.1863, 0.5623]], "relaxed_in": "r²SCAN", "starting_structure": "a guess, made by putting other elements into another crystal's structure, with its cell estimated from like compounds, by learned potentials and a fit to DFT's volumes"}, "values": {"sites": {"Fr1": {"Vzz_1e21_V_per_m2": -23.6, "asymmetry": 0.0}, "Fr2": {"Vzz_1e21_V_per_m2": 37.4, "asymmetry": 0.0}, "Nb": {"Vzz_1e21_V_per_m2": -4.94, "asymmetry": 0.0, "Vzz_axis": "along c", "isotope": "93Nb", "quadrupole_coupling_size_MHz": 38.2, "highest_NQR_line_MHz": 6.37}, "F1": {"Vzz_1e21_V_per_m2": 10.5, "asymmetry": 0.28}, "F2": {"Vzz_1e21_V_per_m2": 8.43, "asymmetry": 0.87}}}, "ground_state": {"method": "r²SCAN", "program": "dft", "energy_above_hull_meV_per_atom": 0, "magnetic_order": "none"}, "notes_on_the_results": {"notes": ["By Löwdin's projections, Nb's d orbitals hold 2.63 electrons, and dxy + dx²−y² − (dxz + dyz)/2 − dz² is −0.05, with z along the axis of Vzz. These counts move charge from anions to cations, so they compare only between sites with like neighbours, and to about 0.03 electron. A positive imbalance makes Vzz more positive, but uneven p orbitals, which aren't counted, often outweigh it.", "Where the asymmetry is near 1, Vzz's sign and axis say little."]}, "run_times": {"this_property": ["r²SCAN single point with electric field gradients (12 atoms, 192 k-points): 43 s on 4 vCPUs (Intel Xeon).", "r²SCAN single point (12 atoms, 192 k-points): 69 s on 4 vCPUs (Intel Xeon).", "Together these used 7.5 vCPU-minutes."]}}